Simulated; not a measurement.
{"formula": "Ag3F4", "space_group": "I-42d", "property": "relaxed structure and formation energy", "method": {"name": "r²SCAN", "program": "dft", "known_error": "On oxides and halides in our tests, it missed measured formation enthalpies by 0.07 eV per atom and volumes by 1% on average. Its competing phases and elements may have used any of our builds. Put on one zero, their energies agreed within 0.13 meV per atom in nine of ten, but about one magnetic run in fifty ended in another state."}, "notes": ["A learned potential took the relaxation's first steps, and DFT finished it. No distortion of lower symmetry was looked for, except any that an order of spins or orbitals brings, so the crystal may be unstable against one.", "The hull is built from a list of measured and predicted phases of these elements, in the same method. Most of those were relaxed by a learned potential and then loosely by DFT, which in a few left the potential's cell as it was.", "In our tests the cohesive energies of 22 transition metals missed by 0.4 eV per atom on average, and a compound carries its elements' errors in proportion.", "A label such as Ag1 counts that element's sites, in the structure's order.", "The formation energy is relative to fcc Ag and F₂ molecules.", "r²SCAN can choose the wrong magnetic order, or give one to a crystal that really has none."], "caution": "Some of these results are doubtful; see the notes after them.", "values": {"formation_energy_eV_per_atom": -1.241, "energy_above_hull_meV_per_atom": 0, "cohesive_energy_eV_per_atom": 2.97, "band_gap_eV": 0.36, "gap_is_direct": false, "least_direct_gap_eV": 0.6, "density_g_per_cm3": 7.03, "volume_Å3_per_atom": 13.48, "magnetic_order": "ferromagnetic", "kind_of_order_is_decided_in_this_method": true, "net_moment_μB_per_formula_unit": 1.0, "dimensions_of_bonding": 3, "is_polar": false, "nearest_neighbours_Å": {"Ag–F": 2.15}, "neighbours": {"Ag1": "8 F (4 at 2.15 and 4 at 2.73 Å)", "Ag2": "8 F at 2.36 to 2.87 Å", "F": "6 Ag at 2.15 to 2.87 Å"}, "shortest_distances_of_other_pairs_Å": {"Ag–Ag": 3.24}, "lowest_mixture_of_other_formulas": [{"formula": "Ag5F7", "space_group": "P-1", "share_of_atoms": 0.857, "formation_energy_eV_per_atom": -1.249, "structure_is_from": "Alexandria"}, {"formula": "AgF", "space_group": "P6_3/mmc", "share_of_atoms": 0.143, "formation_energy_eV_per_atom": -1.159, "structure_is_from": "our own calculations"}], "energy_above_that_mixture_meV_per_atom": -5}, "structure": {"cell": {"a": 6.901, "c": 7.927}, "sites": [["Ag", "4a", 0, 0, 0], ["Ag", "8d", 0.4206, 0.25, 0.125], ["F", "16e", 0.0574, 0.1974, 0.2948]], "relaxed_in": "r²SCAN", "before_relaxation": {"source": "a guess, made by putting other elements into another crystal's structure, and relaxing or resizing it with learned potentials", "space_group": "I-42d", "cell": {"a": 6.854, "c": 7.895}, "sites": [["Ag", "4a", 0, 0, 0], ["Ag", "8d", 0.4132, 0.25, 0.125], ["F", "16e", 0.0664, 0.1928, 0.2942]]}}, "notes_on_the_results": {"notes": ["Through its 8 F, each Ag shares faces with 8 Ag, edges with 4 Ag, and corners with 8 Ag.", "The AgF in the mixture lies 20 meV per atom below a measured form, which is in space group Fm-3m (COD 9008598).", "Learned potentials relaxed some other structures of this formula and put them higher, and DFT didn't calculate them, so one may still be lower. The nearest is in space group P6_3/m, and is estimated to lie about 20 meV per atom higher.", "The relaxed crystal is itself among the listed phases, one built by analogy with a form of ErAg₅F₈.", "The band gap runs from the top of the valence bands at Γ in the majority spin to the bottom of the conduction bands at a point near k = (0, 0, 0.55) in the other. The least direct gap within one spin lies at a point near k = (0, 0, 0.44). Here k is in the reciprocal axes of the conventional cell.", "Without a U, the gap in r²SCAN of a compound with moments on an open d shell can be several times too narrow."]}, "run_times": {"relaxation_and_ground_state": ["The learned potential PET-MAD, first guess at the structure, which DFT may not use (14 atoms): 9 s on 4 vCPUs (AMD EPYC).", "r²SCAN single point, 8 runs (14 atoms): from 12 s (5×5×5 k-mesh, light settings) to 33 s (6×6×6 k-mesh, spin-polarised) on 4 vCPUs (AMD EPYC), summing to 2.8 min.", "r²SCAN single point, 3 runs (28 atoms, spin-polarised, light settings): from 17 s (54 k-points) to 27 s (64 k-points) on 16 vCPUs (AMD EPYC), summing to 70 s.", "r²SCAN relaxation (14 atoms, 5×5×5 k-mesh, spin-polarised, 7 steps): 18 s on 16 vCPUs (AMD EPYC).", "r²SCAN single point, 4 runs (spin-polarised): from 22 s (28 atoms, 64 k-points, light settings) to 3.3 min (56 atoms, 64 k-points) on 16 vCPUs, summing to 5.4 min.", "r²SCAN single point (14 atoms, 256 k-points, spin-polarised): 35 s on 4 vCPUs (AMD EPYC).", "r²SCAN single point with band energies, 2 runs (14 atoms, 256 k-points, spin-polarised): 14 s (bands at 10 k-points) and 20 s (bands at 66 k-points) on 16 vCPUs (AMD EPYC).", "Together these used 2.2 vCPU-hours."]}}